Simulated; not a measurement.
{"formula": "Pr2Be2GeO7", "space_group": "P-42_1m", "property": "lattice thermal conductivity", "of": {"temperature_K": 300}, "method": {"name": "the phonons' Boltzmann equation with three-phonon, four-phonon and isotope scattering, and wave-like tunnelling between branches, on forces from r²SCAN", "program": "Our DFT code, phono3py 4.13 and FourPhonon 1.3, with our own scripts for the force constants", "known_error": "In our test of r²SCAN near 300 K on 44 crystals that are bonded in three dimensions, it lay typically 13% above single crystals' measured values and 50% above polycrystals', and one in ten was off by a factor of 2."}, "notes": ["The conductivity is a mean over directions, for the perfect lattice as it is at 0 K, whether or not that survives to this temperature.", "The force constants were fitted to the forces in 58 randomly displaced supercells, with Born charges found by perturbation theory in our DFT code with r²SCAN.", "The strongest bonds set the cubic forces' share, which says little of a loosely held atom.", "The carriers' medians are weighted by the heat that each mode carries, and that of the free path needn't be the product of the other two. These medians follow whichever modes still carry the heat, so more scattering can raise them.", "Branches are counted from the lowest at each wavevector.", "The phonons' mesh has 225 wavevectors, and a listed mode's share of the heat is that of all its equivalent wavevectors together. The modes nearest Γ also stand for the longer waves that the mesh misses, so their shares, and those of the lowest frequencies, depend on the mesh.", "Tunnelling between branches is in the conductivity, and is left out of the shares of the heat and of the medians.", "The 4f levels of Pr, which scatter phonons and hold heat in a real crystal, are left out.", "Wavevectors q are in the reciprocal axes of the conventional cell.", "Our tests of these vibrations against measurement had no crystal with a partly filled 4f shell in the core.", "The remaining notes are on the crystal's structure and ground state.", "Pr is calculated as trivalent, with its 4f electrons held in the core, so their moment and levels are left out. Its PAW file is pslibrary's, regenerated with an added f projector that was set by agreement with VASP.", "Pr's filled 4f level can really lie above the anions' bands, and narrow the gap greatly.", "The gap in r²SCAN is usually too narrow, unless a real 4f level lies inside it."], "structure": {"cell": {"a": 7.627, "c": 4.925}, "sites": [["Pr", "4e", 0.1597, 0.6597, 0.4956], ["Be", "4e", 0.367, 0.867, 0.0392], ["Ge", "2a", 0, 0, 0], ["O", "2c", 0, 0.5, 0.8324], ["O", "4e", 0.3583, 0.8583, 0.7196], ["O", "8f", 0.0769, 0.1732, 0.7987]], "relaxed_in": "r²SCAN", "starting_structure": "a measured one from the Crystallography Open Database"}, "values": {"conductivity_W_per_m_K": 8.0, "conductivity_by_axis_W_per_m_K": {"a": 7.7, "b": 7.7, "c": 8.6}, "isotopically_pure_conductivity_W_per_m_K": 8.0, "conductivity_in_100_nm_grains_W_per_m_K": 4.1, "conductivity_by_axis_within_one_100_nm_grain_W_per_m_K": {"a": 4.3, "b": 4.3, "c": 3.9}, "frequency_below_which_heat_is_carried_in_100_nm_grains_cm-1": {"50%": 74, "90%": 211}, "percent_of_heat_by_the_lowest_three_branches_in_100_nm_grains": 69, "lattice_thermal_diffusivity_mm2_per_s": 3.3, "isochoric_heat_capacity_MJ_per_m3_K": 2.43, "heat_carriers": {"median_free_path_nm": 97, "median_speed_km_per_s": 3.5, "median_lifetime_ps": 25, "percent_of_heat_capacity_that_carries_half_the_heat": 0.4}, "frequency_below_which_heat_is_carried_cm-1": {"50%": 55, "90%": 131}, "percent_of_heat_by_frequency_cm-1": {"0 to 50": 42, "50 to 75": 29, "75 to 100": 13, "100 to 125": 4, "125 to 150": 4, "150 to 175": 1, "175 to 200": 1, "200 to 225": 1, "over 225": 5}, "percent_of_heat_by_branch": {"1": 26, "2": 30, "3": 27, "4": 2, "5": 0, "6": 1, "7 to 72": 13}, "modes_that_carry_the_most_heat": [{"branch": 3, "at": "q = (0, 0, 1/9)", "equivalent_wavevectors": 2, "frequency_cm-1": 50, "speed_km_per_s": 6.5, "lifetime_ps": 94, "percent_of_heat": 10.4}, {"branch": 1, "at": "q = (1/5, 0, 1/9)", "equivalent_wavevectors": 8, "frequency_cm-1": 43, "speed_km_per_s": 3.5, "lifetime_ps": 72, "percent_of_heat": 9.2}, {"branch": 3, "at": "q = (1/5, 0, 0)", "equivalent_wavevectors": 4, "frequency_cm-1": 59, "speed_km_per_s": 6.3, "lifetime_ps": 27, "percent_of_heat": 7.1}, {"branch": 2, "at": "q = (1/5, 0, 0)", "equivalent_wavevectors": 4, "frequency_cm-1": 35, "speed_km_per_s": 3.8, "lifetime_ps": 72, "percent_of_heat": 7.0}, {"branch": 2, "at": "q = (1/5, 0, 1/9)", "equivalent_wavevectors": 8, "frequency_cm-1": 44, "speed_km_per_s": 3.7, "lifetime_ps": 37, "percent_of_heat": 5.2}, {"branch": 2, "at": "q = (1/5, 1/5, 1/9)", "equivalent_wavevectors": 8, "frequency_cm-1": 53, "speed_km_per_s": 3.4, "lifetime_ps": 33, "percent_of_heat": 3.6}, {"branch": 1, "at": "q = (1/5, 0, 0)", "equivalent_wavevectors": 4, "frequency_cm-1": 32, "speed_km_per_s": 3.6, "lifetime_ps": 41, "percent_of_heat": 3.4}, {"branch": 3, "at": "q = (1/5, 0, 1/9)", "equivalent_wavevectors": 8, "frequency_cm-1": 75, "speed_km_per_s": 5.5, "lifetime_ps": 11, "percent_of_heat": 3.4}], "heat_capacity_weighted_anharmonic_linewidth_percent_of_frequency": 1.8, "cubic_forces_at_classical_thermal_displacements_percent_of_harmonic": 15, "four_phonon_percent_of_heat_carrying_phonons_scattering": 4, "tunnelling_percent_of_conductivity": 5}, "ground_state": {"method": "r²SCAN", "program": "our DFT code", "energy_above_hull_meV_per_atom": 0, "magnetic_order_without_4f_moments": "none"}, "notes_on_the_results": {"notes": ["The conductivity would be 4% higher without four-phonon scattering, and unchanged in the relaxation-time approximation.", "Our own correction for the longest sound waves, which phono3py's mesh samples poorly, gives 21% of the conductivity.", "The grains' walls are taken to scatter every phonon. The conductivity in grains includes 0.38 W/(m K) of tunnelling, which was calculated again with the walls' scattering added to the modes' widths. The values by axis within one grain include tunnelling.", "Tunnelling isn't calculated again for the mean values without four-phonon scattering and with one isotope of each element, but is held at 0.38 W/(m K).", "By the fitted force constants, the lowest optical mode at Γ is 99 cm⁻¹, moving the atoms mostly along c, with 84% of its kinetic energy on Pr and 10% on O; and the lowest mode of the waves that double the cell, at X, is 73 cm⁻¹, moving the atoms mostly along c, with 69% of its kinetic energy on Pr, 17% on O and 12% on Ge. A mode can be low because its atoms are heavy, so these shares needn't show which atom is held most loosely.", "A separate calculation of its harmonic spectrum, by frozen waves, found no imaginary mode at its own wavevectors."]}, "run_times": {"this_property": ["Drawing of randomly displaced supercells: 2 s on 4 vCPUs (Intel Xeon).", "Our DFT code, r²SCAN single point, 52 runs: from 10 s (120 atoms, 2 k-points) to 29 s (120 atoms, 2×2×2 k-mesh) on 16 vCPUs (AMD EPYC), summing to 13 min.", "Our DFT code, r²SCAN single point, 10 runs: from 21 s (72 atoms, 4 k-points) to 27 s (96 atoms, 2 k-points) on 4 vCPUs (AMD EPYC), summing to 3.9 min.", "Our DFT code, r²SCAN DFPT permittivity and Born charges with their ground state (24 atoms, 45 k-points, 96-point k-mesh for the field's response in a reduced basis): 88 s on 16 vCPUs (AMD EPYC).", "phono3py and FourPhonon, phonon Boltzmann transport with three-phonon scattering and randomly sampled four-phonon processes, after a fit of force constants to given forces (24 atoms, 225 three-phonon q-points): 2.8 min on 16 vCPUs (Intel Xeon).", "Together these used 4.8 vCPU-hours."]}}